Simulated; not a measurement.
{"formula": "Ti7Sn4", "space_group": "R-3m", "property": "Bader charges", "method": {"name": "r²SCAN, with Bader's analysis of the density", "program": "our DFT code", "known_error": "In our tests on over 100 crystals, our DFT code's and VASP's mean charges of an element differed by 0.01 e in the median, and by about 0.3 e at most, in perchlorates, where our DFT code's match a calculation with all the electrons."}, "notes": ["Sites are numbered by element in the order of the structure's list, and are given only where an element's atoms differ by 0.05 e or more.", "A Bader charge is not an oxidation state: in a salt it's usually smaller, and in an alloy it also counts how the atoms share the space.", "Our own script averages the atoms' charges, and gives any maximum of the density on a bond between two like atoms of a non-metal or metalloid to those atoms.", "Electrons between the atoms, as in an electride, count as an atom's unless the density has a maximum there.", "The values leave out spin–orbit coupling.", "The remaining notes are on the crystal's structure and ground state.", "r²SCAN can give a metal moments that are too large, or that the real one lacks, and can choose the wrong order."], "values": {"mean_charges_e": {"Ti": 0.88, "Sn": -1.54}, "charges_of_unlike_sites_e": {"Ti1": 1.19, "Ti2": 0.83, "Sn1": -1.8, "Sn2": -1.28}, "mean_basin_volumes_Å3": {"Ti": 13.5, "Sn": 29.2}}, "structure": {"cell": {"a": 5.735, "c": 22.25}, "sites": [["Ti", "3a", 0, 0, 0], ["Ti", "18h", 0.1625, 0.8375, 0.4402], ["Sn", "6c", 0, 0, 0.1226], ["Sn", "6c", 0, 0, 0.332]], "relaxed_in": "r²SCAN", "starting_structure": "a calculated one from the Open Quantum Materials Database"}, "ground_state": {"method": "r²SCAN", "program": "our DFT code", "energy_above_hull_meV_per_atom": 30, "magnetic_order": "antiferromagnetic"}, "run_times": {"this_property": ["Our DFT code, r²SCAN single point with Bader charges (22 atoms, 392 k-points, spin-polarised): 1.9 min on 16 vCPUs (AMD EPYC)."]}}